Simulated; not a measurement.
{"formula": "Ca2Ni15Cu2", "space_group": "R-3m", "property": "magnetocrystalline anisotropy and orbital moments", "method": {"name": "r²SCAN with spin–orbit coupling, in the projected form, by second variation, summed by tetrahedra, without the spins' canting", "program": "dft", "known_error": "On 20 ferromagnetic metals in our tests, given their measured structures and orders, it had the measured easy direction for 16 and the anisotropy constant within a factor of two for 10, but another order can reverse its sign. r²SCAN has no unique form for spins that can tilt. On 60 random magnets with small cells, in the DFT code but with smearing, older PAW data and coarser k-meshes, the spin–orbit part in its multicollinear form, which we trust less, differed from the projected form's by a median of 21%, and had the other sign for 6."}, "notes": ["The anisotropy field is 2K/M, the magnetic hardness is √(K/μ₀M²), and the bound on the energy product is for a coercivity as large as that field.", "The anisotropy is for 0 K, and includes the dipolar energy. We haven't tested the orbital moments against measurements.", "An element's sites are numbered as they come in the structure.", "The remaining notes are on the crystal's structure and ground state.", "r²SCAN can give a metal moments that are too large, or that the real one lacks, and can choose the wrong order."], "structure": {"cell": {"a": 8.285, "c": 11.921}, "sites": [["Ca", "6c", 0, 0, 0.344], ["Ni", "9d", 0.5, 0, 0.5], ["Ni", "18f", 0.2913, 0, 0], ["Ni", "18h", 0.1653, 0.8347, 0.1797], ["Cu", "6c", 0, 0, 0.0993]], "relaxed_in": "r²SCAN", "starting_structure": "a calculated one from the Alexandria database"}, "values": {"anisotropy_constant_MJ_per_m3": 0.42, "anisotropy_energy_meV_per_magnetic_atom": 0.042, "easy_axis": "c", "direction_is_clear_of_the_k_point_error": true, "anisotropy_field_T": 2.5, "magnetic_hardness_parameter": 1.69, "bound_on_the_energy_product_kJ_per_m3": 37, "spin_magnetisation_T": 0.43, "orbital_moments_μB": {"spins along c": {"Ca": -0.002, "Ni1": 0.047, "Ni2": 0.059, "Ni3": 0.045}, "spins along a": {"Ca": -0.001, "Ni1": 0.04, "Ni2": 0.05, "Ni3": 0.049}}}, "ground_state": {"method": "r²SCAN", "program": "dft", "energy_above_hull_meV_per_atom": 19, "magnetic_order": "ferromagnetic"}, "notes_on_the_results": {"notes": ["Spin–orbit coupling is added to the collinear state by second variation. In r²SCAN the spin moments within atomic spheres are Ca −0.05, Ni1 0.63, Ni2 0.71, Ni3 0.65 μB.", "The easy axis is c. Spins at right angles to it, along a, cost 0.042 meV per magnetic atom more, so K = 0.42 MJ/m³, to within about 0.16 from the k-points and how they are summed.", "In meV per magnetic atom, the energy along a less that along c is made of +0.072 from spin–orbit coupling in second variation with smearing, −0.032 from removing the smearing and +0.002 from the dipolar fields between the atoms (without a sample's shape). Half the change in each element's spin–orbit energy is Ca +0.000, Ni +0.074, Cu −0.002. That splits what two elements cause together equally between them, and would add up to the first part if second order were exact.", "Orbital moments are means over a site's atoms, projected on orthogonalised (Löwdin) atomic orbitals, in second variation, and positive where parallel to the atom's spin.", "The dipolar part is summed over the spin density of the run without spin–orbit coupling. It leaves out each atom's field on itself, taking an atom to be all the points that lie nearest to it.", "In its projected form, r²SCAN sees the spin density only along the direction that is being tested, so a tilt of the spins away from that direction has no exchange field. Symmetry lets the spins cant when they lie along some of these directions. The projected form leaves out the energy of that canting, which can exceed the whole anisotropy, and reverse its sign.", "The finest k-mesh has 4,725 points. The directions' energies are summed on it by tetrahedra, which have no smearing but converge more slowly with the k-mesh. The density, the spin and orbital moments and the elements' shares have a Gaussian smearing of 0.1 eV. The PAW data and the cutoff, of 528 eV, are the defaults of the DFT code."]}, "run_times": {"this_property": ["r²SCAN single point (19 atoms, 175 k-points, spin-polarised): 32 s on 8 vCPUs (Intel Xeon).", "NumPy and SciPy, dipolar sum over the spin density: 8 s on 8 vCPUs (Intel Xeon).", "r²SCAN single point with force-theorem magnetic anisotropy, continued from the converged state, 2 runs (19 atoms, 175 k-points, spin-polarised): 7.6 min (1,400-point k-mesh for the non-self-consistent bands) and 14 min (4,725-point k-mesh for the non-self-consistent bands) on 8 vCPUs (Intel Xeon).", "Together these used 3.0 vCPU-hours."]}}